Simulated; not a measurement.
{"formula": "Au2S", "space_group": "P4/nmm", "property": "band gap", "method": {"name": "HSE06, without phonons or spin–orbit coupling, but for the values that name the coupling", "program": "dft", "known_error": "In our tests on 27 semiconductors to which it gave under 1 eV, HSE06 missed the measured gap by 0.2 eV on average."}, "notes": ["The change that spin–orbit coupling makes to the gap is from HSE06 made self-consistent with it.", "In our tests on 16 gaps under 4 eV, HSE06 with the coupling was 0.2 eV narrower than measured on average, and it can be 1 eV narrower in an ionic crystal."], "caution": "Some of these results are doubtful; see the notes after them.", "values": {"band_gap_eV": 0.31, "gap_type": "indirect", "valence_top_at": "Z", "conduction_bottom_at": "Γ", "least_direct_gap_eV": 1.06, "least_direct_gap_at": "Γ", "band_gap_with_spin_orbit_eV": 0.0}, "structure": {"origin_choice": 2, "cell": {"a": 5.739, "c": 4.095}, "sites": [["Au", "4d", 0, 0, 0], ["S", "2c", 0.25, 0.25, 0.3104]], "relaxed_in": "r²SCAN+rVV10", "starting_structure": "a guess, made by putting other elements into another crystal's structure, and relaxing or resizing it with learned potentials"}, "ground_state": {"method": "r²SCAN+rVV10", "program": "dft", "energy_above_hull_meV_per_atom": 124, "band_gap_eV": 0.0, "band_gap_with_spin_orbit_eV": 0.0, "magnetic_order": "none"}, "notes_on_the_results": {"notes": ["With the coupling, any gap is under 0.05 eV.", "The remaining notes are on the crystal's structure and ground state.", "The crystal's relaxation moved far from the starting structure.", "The crystal's relaxation began in space group P2_1/m with 6 atoms in the primitive cell, and ended within 0.03 Å of the higher symmetry of space group P4/nmm.", "Another structure of this formula, a measured one (COD 1510461) in space group Pn-3m, lies 97 meV per atom below the crystal.", "The ground state's bands, in r²SCAN+rVV10, touch or overlap only slightly, and that functional can close a real gap."]}, "run_times": {"this_property": ["HSE06 single point with band energies (6 atoms, 112 k-points, bands at 1 k-point): 17 s on 16 vCPUs (Intel Xeon).", "HSE06+SOC single point with band energies (6 atoms, 112 k-points, bands at 1 k-point): 2.7 min on 16 vCPUs (Intel Xeon).", "Together these used 47 vCPU-minutes."]}}